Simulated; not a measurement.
{"formula": "SrAu4Si2", "space_group": "Cmmm", "property": "orbital make-up of the electronic states", "method": {"name": "r²SCAN, with Löwdin's projections of the states", "program": "our DFT code", "known_error": "In our tests on 61 crystals, our DFT code and VASP agreed within 0.05 eV on a centre and 1 point on a share nine times in ten, but another choice of orbitals often changes a share by 10 to 60% of itself, and typically moves a centre by 0.1 eV, or by 0.3 for an early metal's d and 0.7 for a metal's p."}, "notes": ["Our DFT code projects the states on free atoms' orbitals, made orthogonal by Löwdin's method, and our own script averages over energy, so counts and shares are approximate.", "A shell's centre is the mean energy of the middle 80% of its filled states, over all its element's atoms, and its marks are the means around their 10% and 90% points. Its count includes its share of the bonds, so a formally empty shell has one too.", "Energies are from the Fermi level, and states are counted down to −12 eV, or −17 for Si 3p. A shell may have gaps between its marks, so its centre is a mean and needn't be a level. Weight in a distant band can pull a mark far out, and the centre too.", "Densities of states are of both spins, and are converged to about 5%, except beside narrow peaks and in dips. Those at the Fermi level are averaged over about 0.1 eV, so beside a steep edge they take in its tail.", "The rest of the states lies in shells that aren't named, such as most elements' outer s, or in no orbital, as between the atoms. Most metals' empty p shells aren't projected on, so their neighbours' counts and shares take in part of that weight.", "The empty d shell of Sr is projected on for the shares, and not for the counts.", "The d shell of Sr is wide enough to take in part of the neighbours' states, so its weight at the Fermi level can be too high.", "These states are calculated without spin–orbit coupling, which would split Au 5d."], "values": {"filled_shells": {"Au 5d": {"electrons_per_atom": 9.7, "centre_eV": -4.98, "lower_mark_eV": -6.6, "upper_mark_eV": -3.3}, "Si 3p": {"electrons_per_atom": 3.3, "centre_eV": -3.98, "lower_mark_eV": -7.5, "upper_mark_eV": -0.8}}, "states_at_the_fermi_level_per_eV_per_atom": 0.37, "mean_states_per_eV_per_atom_in_ranges_from_the_fermi_level": {"−1.5 to 0 eV": 0.3, "−0.3 to 0 eV": 0.34, "0 to 0.3 eV": 0.34, "0 to 1.5 eV": 0.27}, "shares_at_the_fermi_level_percent": {"Si 3p": 29, "Sr 4d": 19, "Au 5d": 14, "the rest": 39}, "states_at_the_fermi_level_per_eV_per_atom_of_its_element": {"Sr 4d": 0.49, "Au 5d": 0.089, "Si 3p": 0.37}}, "structure": {"cell": {"a": 4.482, "b": 13.304, "c": 4.544}, "sites": [["Sr", "2a", 0, 0, 0], ["Au", "4i", 0, 0.327, 0], ["Au", "4j", 0, 0.1764, 0.5], ["Si", "4j", 0, 0.4072, 0.5]], "relaxed_in": "r²SCAN", "starting_structure": "a calculated one from the Alexandria database"}, "ground_state": {"method": "r²SCAN", "program": "our DFT code", "energy_above_hull_meV_per_atom": 14, "magnetic_order": "none"}, "notes_on_the_results": {"notes": ["Within 1.5 eV of the Fermi level the density of states, per eV and atom and averaged over about 0.1 eV, is highest (0.37) at the Fermi level. Within 1.5 eV of the Fermi level it is lowest (0.20) at +1.45 eV."]}, "run_times": {"this_property": ["Our DFT code, r²SCAN single point with density of states, 2 runs (7 atoms, 648 k-points, 3,840-point k-mesh for the density of states): 25 to 32 s each on 16 vCPUs (AMD EPYC).", "Of these, the runs added for the analysis of the shells (methods run: r²SCAN) used 6.7 vCPU-minutes.", "Of these, the runs added for the analysis of the Fermi level (methods run: r²SCAN) used 8.5 vCPU-minutes.", "A calculation may also rest on runs that weren't added for it."]}}